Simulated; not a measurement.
{"formula": "Ba3Sc4O9", "space_group": "R-3m", "property": "point defect", "of": {"defect": "O vacancy", "site": ["O", "18h", 0.1614, 0.8386, 0.7769]}, "method": {"name": "HSE06 supercell at one k-point, with the atoms held where r²SCAN left them after a search in PBEsol, and corrected for its size", "program": "VASP 6.6.1, with our DFT code for the band gap and the permittivities, and pydefect 0.10.1 for the correction", "known_error": "Seven anion vacancies' levels were 0.5 eV from measured ones on average."}, "notes": ["The remaining notes are on the crystal's structure and ground state.", "The gap in r²SCAN is typically 20 to 30% too narrow, by our tests."], "caution": "Some of these results are doubtful; see the notes after them.", "structure": {"cell": {"a": 5.789, "c": 23.816}, "sites": [["Ba", "3a", 0, 0, 0], ["Ba", "6c", 0, 0, 0.4211], ["Sc", "6c", 0, 0, 0.1577], ["Sc", "6c", 0, 0, 0.2821], ["O", "9e", 0.5, 0, 0], ["O", "18h", 0.1614, 0.8386, 0.7769]], "relaxed_in": "r²SCAN", "starting_structure": "a calculated one, made by putting other elements into a structure from the Materials Project or the Crystallography Open Database and relaxing it with the learned potential PET-OMat"}, "values": {"host_band_gap_eV": 4.95, "stable_charges": [2, 1, 0], "further_charges_may_be_stable": true, "transition_levels": [{"charges": "+2/+1", "above_valence_band_eV": 3.34, "below_conduction_band_eV": 1.61}, {"charges": "+1/0", "above_valence_band_eV": 3.9, "below_conduction_band_eV": 1.06}]}, "ground_state": {"method": "r²SCAN", "program": "our DFT code", "energy_above_hull_meV_per_atom": 0, "magnetic_order": "none"}, "notes_on_the_results": {"notes": ["Charges from +2 to 0 were calculated, in a supercell of 64 atoms whose images lie 10.4 Å apart. There, at one mean-value k-point, away from Γ, VASP relaxed seven defect structures with PBEsol, and then, with r²SCAN, the best at each charge that the defect held. A relaxation stops, often at its first step in the second functional, once it is predicted to gain under 4 meV more in the first or 8 meV in the second, and that gain is counted. One that runs out of steps may have up to 50 meV left. The size correction (after Kumagai and Oba) uses a static permittivity of 24 to 31 by axis. Of two sites it is on the one that is lowest at a charge of +2, by 0.46 eV in PBEsol. Its other charges were started only there, and on another site its levels may differ.", "VASP then ran HSE06 on three of the defect's structures and on the perfect cell, with the atoms held. Those are the states that were stable in r²SCAN or might become so, and the hybrid hasn't tested any other charge. The valence-band top is the perfect cell's highest level, moved by r²SCAN's step from its k-point to the true top, and the gap of 5.0 eV is HSE06's by our DFT code.", "As the Fermi level rises through the gap, the defect's charge goes from +2 to +1, then 0. (+2/+1) lies 3.34 eV above the valence-band top and 1.61 eV below the conduction-band bottom. (+1/0) lies 3.90 eV above the valence-band top and 1.06 eV below the conduction-band bottom. No negative state was found to be stable in the gap.", "Counting from the valence-band top, the study from r²SCAN's energies, in the same gap, has (+2/+1) at 3.26 eV; (+1/0) at 3.86 eV.", "At a charge of +2, its 3 nearest Sc (at first 2.06 to 2.25 Å away) move about 0.2 Å outwards. At a charge of +1, with one unpaired electron and 46% of the atoms' spin on two Sc, its 3 nearest Sc (at first 2.06 to 2.25 Å away) move about 0.1 Å outwards. At a charge of 0, its 3 nearest Sc (at first 2.06 to 2.25 Å away) move about 0.05 Å outwards.", "No run was made at a negative charge, since the search stops where PBEsol shows no level of the defect's own for more electrons, so such a state isn't ruled out.", "HSE06 often makes so wide a gap too narrow, by a few tenths of an eV or, in the widest, by over 2 eV, so levels may lie further from one edge or both than is given, and one just inside the true gap may be missed."]}, "run_times": {"this_property": ["Our DFT code, r²SCAN single point (16 atoms, 49 k-points): 5 s on 4 vCPUs (AMD EPYC).", "Our DFT code, HSE06 single point with band energies (16 atoms, 25 k-points, bands at 4 k-points): 52 s on 16 vCPUs (AMD EPYC).", "Our DFT code, r²SCAN single point with band energies (16 atoms, 108 k-points, bands at 4 k-points): 9 s on 4 vCPUs (AMD EPYC).", "Our DFT code, r²SCAN DFPT Γ-point phonons, permittivity and Born charges with their ground state (16 atoms, 49 k-points, further k-points of its own for the field's response): 27 s on 16 vCPUs (AMD EPYC).", "pydefect, finite-size charge corrections, 9 runs: 2 to 3 s each on 4 vCPUs, summing to 21 s.", "Its runs, timed or not, include those on the perfect crystal, and the semilocal search for the defect's structures."]}}